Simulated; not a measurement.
{"material": "amorphous Y₂O₃ on Si", "family": "amorphous insulators on silicon, germanium and other cubic channels", "design": {"channel": "Si", "host": "Y", "guest": null, "share": 0.3, "nitrogen": 0}, "what": "one periodic stack of amorphous Y₂O₃ and Si(001), with two interfaces", "formula": "Y44O82Si88", "method": "A stack is periodic, with two abrupt interfaces on Si(001), and has no native oxide, interlayer, hydrogen or fixed charge. The insulator has just enough extra anions to take the electrons of the faces' cut bonds. The insulator was melted and quenched between the faces by the learned potential PET-MAD, with every mass set to 25 u, under restraints that keep the channel whole, its back bonds free of anions, the anions apart and the film unpolarised. Then r²SCAN relaxed it for up to about eight steps at one k-point, with the channel's inner planes held, and lined up the two sides by the potentials at their atoms. The insulator's edges are medians over 6 cells of the glass alone, which PET-MAD quenched and r²SCAN relaxed. They are from PBE0 with 1/ε∞ of exact exchange, in one snapshot of PET-MAD's zero-point and 300 K vibrations. The channel's edges are HSE06's at r²SCAN's lattice, with the valence edge raised as spin–orbit coupling raises r²SCAN's. The code is our DFT code, but for the channel's lattice and spin–orbit shift and the glass's ε∞, which are VASP's.", "check_against_measurements": {"summary": "This method failed its check, against internal photoemission from one group on 12 channels and photoemission from seven groups on silicon. Between channels, a change in the insulator's conduction edge over the channel's valence edge was 0.68 eV off (root mean square), where 0.5 was allowed and predicting no change gives 0.70. A change of insulator was 0.69 eV off for electrons, against 0.64, and 0.87 for holes, against 0.92. Without silica, both were about twice as far off as predicting no change. Against internal photoemission, the conduction edges of insulators other than silica lay 0.5 eV too low on silicon, on average, and 0.5 eV too high on germanium. Barriers for holes were 0.7 eV too high on average, and Al₂O₃'s and HfO₂'s on silicon 0.9 to 2.3 eV too high. Nine of the alloy channels weren't compared, SiGe among them. The channel's gap, which the barrier for electrons subtracts, is unchecked, as are the density, the permittivity and the bonds.", "properties": {}}, "caveats": ["The potential feels no long-range field, and it sets where the ions near the interface end up, and so the interface's dipole. Melting eight pairs again in r²SCAN moved their mean barriers by up to 0.7 eV, and the standard errors leave that out.", "A stack has a gap if r²SCAN gives it over 0.3 eV at its one k-point. The others are averaged in, and the mean is unsound if they are the majority.", "By our own rule, a cell is partly crystallised if its cations' strongest Bragg peak is over half a perfect crystal's. Glassy ones have 0.15 to 0.4 of it, and some lie between.", "The hybrid's gaps of these glasses can miss those of real films by about 2 eV either way. Silica's is 9.9 eV against a measured 8.9 (Afanas'ev and Stesmans, 2000)."], "against_photoemission": "In this design's mean, the insulator's conduction edge over the channel's valence edge is 0.16 eV below the median of 2 series of measurements (whose values span 0.4 eV), and the barrier for holes is 0.18 eV below the median of 2 series of measurements (whose values span 0.8 eV).", "this_stack": {"electron_barrier_ev": 1.513, "hole_barrier_ev": 2.833, "r2scan_gap_at_one_k_point_ev": 1.271}, "mean_of_all_stacks": {"electron_barrier_ev": 1.638, "hole_barrier_ev": 2.708, "percent_with_a_gap": 100.0}, "partly_crystallised": false, "strongest_bragg_peak_of_the_cations": 0.324, "mean_atom_of_the_channel_faces": {"bonds_to_insulator_anions": 2.0, "bonds_to_insulator_cations": 0.0, "bonds_along_the_face": 0.0, "share_with_under_four_bonds": 0.0}, "largest_force_left_ev_angstrom": 0.077, "quench_ps": 13.8, "structure_from_learned_potential": {"lattice_angstrom": [[10.88, 0.0, 0.0], [0.0, 10.88, 0.0], [0.0, 0.0, 32.175]], "sites_fractional": [["Si", 0.0323, 0.017, 0.4219], ["Si", 0.2248, 0.2366, 0.4251], ["Si", 0.9712, 0.4763, 0.4247], ["Si", 0.2693, 0.7634, 0.4228], ["Si", 0.4713, 0.978, 0.4253], ["Si", 0.7711, 0.2608, 0.425], ["Si", 0.5275, 0.5263, 0.4202], ["Si", 0.7344, 0.7419, 0.4191], ["Si", 0.1183, 0.3741, 0.382], ["Si", 0.3692, 0.126, 0.3834], ["Si", 0.1344, 0.8754, 0.3793], ["Si", 0.378, 0.6262, 0.3798], ["Si", 0.6293, 0.3712, 0.382], ["Si", 0.8803, 0.1229, 0.3822], ["Si", 0.618, 0.8804, 0.3803], ["Si", 0.8768, 0.6253, 0.3805], ["Si", 0.9986, 0.2496, 0.3381], ["Si", 0.2532, 0.0031, 0.3374], ["Si", 0.0024, 0.7514, 0.3387], ["Si", 0.2483, 0.4986, 0.3397], ["Si", 0.4986, 0.2489, 0.3402], ["Si", 0.7507, 0.0016, 0.3394], ["Si", 0.5003, 0.7511, 0.3372], ["Si", 0.7501, 0.4994, 0.3383], ["Si", 0.125, 0.125, 0.2959], ["Si", 0.375, 0.375, 0.2959], ["Si", 0.125, 0.625, 0.2959], ["Si", 0.375, 0.875, 0.2959], ["Si", 0.625, 0.125, 0.2959], ["Si", 0.875, 0.375, 0.2959], ["Si", 0.625, 0.625, 0.2959], ["Si", 0.875, 0.875, 0.2959], ["Si", 0.0, 0.0, 0.2536], ["Si", 0.25, 0.25, 0.2536], ["Si", 0.0, 0.5, 0.2536], ["Si", 0.25, 0.75, 0.2536], ["Si", 0.5, 0.0, 0.2536], ["Si", 0.75, 0.25, 0.2536], ["Si", 0.5, 0.5, 0.2536], ["Si", 0.75, 0.75, 0.2536], ["Si", 0.125, 0.375, 0.2113], ["Si", 0.375, 0.125, 0.2113], ["Si", 0.125, 0.875, 0.2113], ["Si", 0.375, 0.625, 0.2113], ["Si", 0.625, 0.375, 0.2113], ["Si", 0.875, 0.125, 0.2113], ["Si", 0.625, 0.875, 0.2113], ["Si", 0.875, 0.625, 0.2113], ["Si", 0.0, 0.25, 0.1691], ["Si", 0.25, 0.0, 0.1691], ["Si", 0.0, 0.75, 0.1691], ["Si", 0.25, 0.5, 0.1691], ["Si", 0.5, 0.25, 0.1691], ["Si", 0.75, 0.0, 0.1691], ["Si", 0.5, 0.75, 0.1691], ["Si", 0.75, 0.5, 0.1691], ["Si", 0.125, 0.125, 0.1268], ["Si", 0.375, 0.375, 0.1268], ["Si", 0.125, 0.625, 0.1268], ["Si", 0.375, 0.875, 0.1268], ["Si", 0.625, 0.125, 0.1268], ["Si", 0.875, 0.375, 0.1268], ["Si", 0.625, 0.625, 0.1268], ["Si", 0.875, 0.875, 0.1268], ["Si", 0.001, 0.9988, 0.0853], ["Si", 0.2459, 0.2535, 0.0831], ["Si", 0.9987, 0.5024, 0.0817], ["Si", 0.2486, 0.7519, 0.0835], ["Si", 0.4967, 0.0035, 0.0825], ["Si", 0.7474, 0.2524, 0.0823], ["Si", 0.5051, 0.4951, 0.0843], ["Si", 0.7491, 0.7517, 0.0846], ["Si", 0.1161, 0.3701, 0.0378], ["Si", 0.3746, 0.1355, 0.039], ["Si", 0.1237, 0.8798, 0.04], ["Si", 0.3776, 0.6209, 0.0448], ["Si", 0.6285, 0.3793, 0.0362], ["Si", 0.8705, 0.1164, 0.0436], ["Si", 0.6178, 0.8688, 0.0419], ["Si", 0.878, 0.6381, 0.0397], ["Si", 0.0093, 0.2095, 0.9976], ["Si", 0.2341, 0.0229, 0.9982], ["Si", 0.97, 0.7928, 0.9944], ["Si", 0.2597, 0.494, 0.0016], ["Si", 0.4703, 0.2854, 0.9935], ["Si", 0.7509, 0.9842, 0.0013], ["Si", 0.5193, 0.7186, 0.9995], ["Si", 0.744, 0.5296, 0.9964], ["O", 0.5542, 0.2362, 0.7685], ["Y", 0.4785, 0.2438, 0.6691], ["O", 0.6695, 0.8639, 0.629], ["O", 0.3575, 0.6245, 0.8929], ["Y", 0.3128, 0.4755, 0.5047], ["Y", 0.6759, 0.8841, 0.7054], ["Y", 0.1578, 0.2041, 0.7161], ["O", 0.94, 0.2317, 0.9533], ["Y", 0.0287, 0.925, 0.7406], ["O", 0.7566, 0.4998, 0.8177], ["O", 0.1264, 0.1258, 0.4412], ["Y", 0.8248, 0.7873, 0.5843], ["O", 0.2335, 0.9593, 0.7559], ["Y", 0.9319, 0.1079, 0.8173], ["O", 0.7808, 0.7948, 0.4637], ["O", 0.9593, 0.5878, 0.7656], ["Y", 0.025, 0.0828, 0.6291], ["Y", 0.6544, 0.528, 0.6938], ["Y", 0.1635, 0.6966, 0.59], ["Y", 0.1695, 0.5987, 0.7556], ["O", 0.2875, 0.2157, 0.7723], ["O", 0.0307, 0.7735, 0.9488], ["O", 0.37, 0.4003, 0.9815], ["O", 0.4448, 0.9376, 0.805], ["O", 0.8747, 0.8295, 0.7072], ["O", 0.5253, 0.5833, 0.6393], ["O", 0.7542, 0.3504, 0.702], ["O", 0.8208, 0.4909, 0.9558], ["Y", 0.4247, 0.0673, 0.7545], ["Y", 0.8813, 0.4515, 0.5273], ["O", 0.223, 0.4083, 0.7176], ["O", 0.8587, 0.6488, 0.5329], ["O", 0.8087, 0.2575, 0.7965], ["O", 0.8571, 0.8894, 0.982], ["O", 0.7219, 0.2023, 0.4678], ["O", 0.4663, 0.6075, 0.5507], ["O", 0.9503, 0.3863, 0.5829], ["Y", 0.2491, 0.2588, 0.8385], ["O", 0.0019, 0.5299, 0.4707], ["O", 0.863, 0.9587, 0.5497], ["O", 0.1469, 0.5526, 0.6393], ["O", 0.2796, 0.312, 0.4634], ["O", 0.1589, 0.7898, 0.8788], ["O", 0.2045, 0.5724, 0.9638], ["Y", 0.7349, 0.1844, 0.7384], ["O", 0.2215, 0.3877, 0.8924], ["Y", 0.764, 0.1604, 0.9142], ["Y", 0.0501, 0.0085, 0.5273], ["Y", 0.1922, 0.5858, 0.8566], ["O", 0.3718, 0.5962, 0.7379], ["O", 0.138, 0.7519, 0.7094], ["O", 0.7177, 0.9852, 0.7688], ["O", 0.6803, 0.4421, 0.5333], ["O", 0.6352, 0.6315, 0.4339], ["Y", 0.3316, 0.5243, 0.6727], ["O", 0.6517, 0.6883, 0.7373], ["O", 0.8219, 0.7272, 0.8632], ["O", 0.4874, 0.407, 0.704], ["Y", 0.0011, 0.7328, 0.4857], ["Y", 0.9703, 0.6749, 0.6765], ["O", 0.9904, 0.9431, 0.4636], ["O", 0.9944, 0.7755, 0.6187], ["O", 0.9959, 0.5156, 0.8676], ["O", 0.5952, 0.5137, 0.8926], ["Y", 0.2384, 0.9093, 0.8248], ["O", 0.8188, 0.5553, 0.6537], ["O", 0.1984, 0.6947, 0.4599], ["Y", 0.9444, 0.4195, 0.8069], ["Y", 0.6722, 0.0799, 0.6146], ["Y", 0.3871, 0.3917, 0.7643], ["Y", 0.5369, 0.7097, 0.8906], ["O", 0.4868, 0.4952, 0.4673], ["O", 0.1795, 0.5203, 0.5522], ["O", 0.3207, 0.7874, 0.6247], ["O", 0.2646, 0.7119, 0.8044], ["O", 0.1812, 0.4538, 0.804], ["O", 0.2979, 0.0791, 0.8655], ["Y", 0.4602, 0.7481, 0.7716], ["Y", 0.625, 0.6226, 0.5094], ["O", 0.0267, 0.9239, 0.8149], ["O", 0.354, 0.3678, 0.6277], ["O", 0.5368, 0.9071, 0.8911], ["O", 0.3734, 0.8669, 0.4376], ["O", 0.4937, 0.2459, 0.9446], ["Y", 0.8553, 0.3444, 0.643], ["Y", 0.4177, 0.43, 0.9072], ["O", 0.9838, 0.1251, 0.7491], ["O", 0.3376, 0.1151, 0.6912], ["O", 0.0547, 0.2677, 0.6555], ["O", 0.1105, 0.0082, 0.6822], ["Y", 0.9609, 0.8488, 0.8831], ["O", 0.6316, 0.6269, 0.9823], ["Y", 0.7781, 0.6804, 0.7938], ["O", 0.5301, 0.0347, 0.4674], ["Y", 0.6385, 0.3205, 0.8315], ["O", 0.4194, 0.3395, 0.5374], ["O", 0.8457, 0.0198, 0.8736], ["O", 0.1131, 0.1369, 0.5722], ["Y", 0.5192, 0.4295, 0.5872], ["O", 0.2945, 0.9644, 0.9561], ["O", 0.4319, 0.3691, 0.8377], ["Y", 0.1501, 0.3732, 0.6019], ["Y", 0.2795, 0.8966, 0.6877], ["O", 0.8423, 0.1412, 0.6318], ["O", 0.6389, 0.801, 0.5439], ["O", 0.0445, 0.2511, 0.8443], ["Y", 0.2453, 0.7578, 0.9403], ["O", 0.0973, 0.8202, 0.5362], ["O", 0.6179, 0.0982, 0.547], ["O", 0.1269, 0.1217, 0.984], ["O", 0.608, 0.1472, 0.8681], ["Y", 0.6287, 0.9587, 0.8338], ["Y", 0.5063, 0.7485, 0.602], ["Y", 0.025, 0.3501, 0.9048], ["O", 0.6193, 0.0864, 0.6854], ["Y", 0.4406, 0.0612, 0.9125], ["O", 0.8676, 0.372, 0.4393], ["Y", 0.6993, 0.9592, 0.5068], ["Y", 0.7939, 0.534, 0.8897], ["O", 0.4505, 0.7552, 0.9569], ["Y", 0.5474, 0.2268, 0.5036], ["O", 0.6177, 0.2805, 0.6197], ["O", 0.5972, 0.7445, 0.8234], ["O", 0.8162, 0.3291, 0.881], ["O", 0.681, 0.0558, 0.9646], ["O", 0.4665, 0.8781, 0.7177]]}, "structure_after_r2scan": {"lattice_angstrom": [[10.88, 0.0, 0.0], [0.0, 10.88, 0.0], [0.0, 0.0, 32.175]], "sites_fractional": [["Si", 0.0278, 0.0176, 0.4241], ["Si", 0.2324, 0.2258, 0.4283], ["Si", 0.9679, 0.4762, 0.426], ["Si", 0.2727, 0.7564, 0.4231], ["Si", 0.4768, 0.9653, 0.4242], ["Si", 0.7632, 0.2666, 0.4265], ["Si", 0.5236, 0.5255, 0.4185], ["Si", 0.7362, 0.7368, 0.4204], ["Si", 0.1223, 0.371, 0.3862], ["Si", 0.3718, 0.1184, 0.3842], ["Si", 0.1311, 0.8735, 0.3819], ["Si", 0.3761, 0.6242, 0.378], ["Si", 0.6267, 0.3714, 0.3814], ["Si", 0.8771, 0.1254, 0.3846], ["Si", 0.6242, 0.8759, 0.3798], ["Si", 0.8775, 0.6229, 0.3809], ["Si", 0.9999, 0.2501, 0.3399], ["Si", 0.2511, 0.9994, 0.3382], ["Si", 0.0021, 0.7507, 0.3391], ["Si", 0.2456, 0.4952, 0.3397], ["Si", 0.4971, 0.2463, 0.3401], ["Si", 0.7525, 0.0027, 0.3395], ["Si", 0.501, 0.7506, 0.3368], ["Si", 0.7491, 0.4995, 0.3381], ["Si", 0.125, 0.125, 0.2959], ["Si", 0.375, 0.375, 0.2959], ["Si", 0.125, 0.625, 0.2959], ["Si", 0.375, 0.875, 0.2959], ["Si", 0.625, 0.125, 0.2959], ["Si", 0.875, 0.375, 0.2959], ["Si", 0.625, 0.625, 0.2959], ["Si", 0.875, 0.875, 0.2959], ["Si", 0.0, 0.0, 0.2536], ["Si", 0.25, 0.25, 0.2536], ["Si", 0.0, 0.5, 0.2536], ["Si", 0.25, 0.75, 0.2536], ["Si", 0.5, 0.0, 0.2536], ["Si", 0.75, 0.25, 0.2536], ["Si", 0.5, 0.5, 0.2536], ["Si", 0.75, 0.75, 0.2536], ["Si", 0.125, 0.375, 0.2113], ["Si", 0.375, 0.125, 0.2113], ["Si", 0.125, 0.875, 0.2113], ["Si", 0.375, 0.625, 0.2113], ["Si", 0.625, 0.375, 0.2113], ["Si", 0.875, 0.125, 0.2113], ["Si", 0.625, 0.875, 0.2113], ["Si", 0.875, 0.625, 0.2113], ["Si", 0.0, 0.25, 0.1691], ["Si", 0.25, 0.0, 0.1691], ["Si", 0.0, 0.75, 0.1691], ["Si", 0.25, 0.5, 0.1691], ["Si", 0.5, 0.25, 0.1691], ["Si", 0.75, 0.0, 0.1691], ["Si", 0.5, 0.75, 0.1691], ["Si", 0.75, 0.5, 0.1691], ["Si", 0.125, 0.125, 0.1268], ["Si", 0.375, 0.375, 0.1268], ["Si", 0.125, 0.625, 0.1268], ["Si", 0.375, 0.875, 0.1268], ["Si", 0.625, 0.125, 0.1268], ["Si", 0.875, 0.375, 0.1268], ["Si", 0.625, 0.625, 0.1268], ["Si", 0.875, 0.875, 0.1268], ["Si", 0.0014, 0.9985, 0.0855], ["Si", 0.246, 0.2529, 0.0832], ["Si", 0.999, 0.5022, 0.082], ["Si", 0.2491, 0.7512, 0.084], ["Si", 0.4968, 0.0033, 0.083], ["Si", 0.7471, 0.2529, 0.0828], ["Si", 0.5057, 0.4947, 0.0845], ["Si", 0.7495, 0.7513, 0.0846], ["Si", 0.1158, 0.3698, 0.0381], ["Si", 0.3747, 0.1342, 0.0393], ["Si", 0.125, 0.8782, 0.0406], ["Si", 0.3778, 0.6211, 0.0455], ["Si", 0.6289, 0.3786, 0.036], ["Si", 0.8707, 0.118, 0.0446], ["Si", 0.6167, 0.8692, 0.0424], ["Si", 0.8794, 0.6372, 0.0399], ["Si", 0.0091, 0.2095, 0.9986], ["Si", 0.2337, 0.0219, 0.9991], ["Si", 0.9719, 0.7924, 0.9954], ["Si", 0.2608, 0.4936, 0.0029], ["Si", 0.4692, 0.2847, 0.9943], ["Si", 0.7528, 0.9847, 0.0031], ["Si", 0.5184, 0.719, 0.0001], ["Si", 0.7439, 0.5304, 0.9971], ["O", 0.5574, 0.2397, 0.7687], ["Y", 0.4745, 0.2456, 0.6641], ["O", 0.6694, 0.8681, 0.6308], ["O", 0.3566, 0.6193, 0.894], ["Y", 0.3187, 0.4739, 0.5071], ["Y", 0.6779, 0.885, 0.7049], ["Y", 0.1625, 0.2015, 0.7153], ["O", 0.9406, 0.2319, 0.9539], ["Y", 0.0367, 0.9232, 0.7414], ["O", 0.7616, 0.4979, 0.8173], ["O", 0.1272, 0.1207, 0.4453], ["Y", 0.8305, 0.7909, 0.5876], ["O", 0.2402, 0.9553, 0.7555], ["Y", 0.933, 0.1064, 0.8167], ["O", 0.7702, 0.7798, 0.468], ["O", 0.9651, 0.5846, 0.7651], ["Y", 0.026, 0.0756, 0.6294], ["Y", 0.6587, 0.5303, 0.6918], ["Y", 0.1506, 0.6969, 0.588], ["Y", 0.1761, 0.5926, 0.7547], ["O", 0.2945, 0.214, 0.7711], ["O", 0.0306, 0.7753, 0.9492], ["O", 0.3701, 0.4001, 0.9825], ["O", 0.447, 0.9366, 0.8037], ["O", 0.8764, 0.8246, 0.7123], ["O", 0.5308, 0.5875, 0.6377], ["O", 0.7657, 0.3591, 0.7037], ["O", 0.8181, 0.495, 0.9556], ["Y", 0.4316, 0.0652, 0.7522], ["Y", 0.9021, 0.481, 0.5325], ["O", 0.2305, 0.4076, 0.7161], ["O", 0.9393, 0.6712, 0.5451], ["O", 0.8106, 0.2549, 0.7961], ["O", 0.8581, 0.8885, 0.9847], ["O", 0.6984, 0.2148, 0.4682], ["O", 0.4561, 0.6113, 0.5496], ["O", 0.9525, 0.3787, 0.584], ["Y", 0.2502, 0.2586, 0.8364], ["O", 0.9967, 0.5401, 0.4709], ["O", 0.869, 0.9666, 0.554], ["O", 0.143, 0.5548, 0.6391], ["O", 0.3029, 0.2825, 0.4685], ["O", 0.163, 0.7868, 0.8785], ["O", 0.2037, 0.5743, 0.9658], ["Y", 0.7316, 0.1893, 0.7369], ["O", 0.2241, 0.3837, 0.892], ["Y", 0.7636, 0.1574, 0.9141], ["Y", 0.0562, 0.0232, 0.5274], ["Y", 0.1939, 0.5832, 0.856], ["O", 0.3789, 0.5927, 0.7367], ["O", 0.1433, 0.7504, 0.7106], ["O", 0.7062, 0.9907, 0.7672], ["O", 0.7035, 0.5027, 0.5411], ["O", 0.6325, 0.6282, 0.4316], ["Y", 0.3343, 0.5278, 0.6701], ["O", 0.6533, 0.6867, 0.7367], ["O", 0.8301, 0.7245, 0.8613], ["O", 0.4939, 0.4036, 0.701], ["Y", 0.0266, 0.7426, 0.4871], ["Y", 0.9752, 0.6767, 0.6778], ["O", 0.978, 0.9471, 0.4662], ["O", 0.9998, 0.7952, 0.6233], ["O", 0.9985, 0.5102, 0.8674], ["O", 0.5967, 0.5134, 0.892], ["Y", 0.2444, 0.9072, 0.8241], ["O", 0.8233, 0.5619, 0.6525], ["O", 0.213, 0.6861, 0.4625], ["Y", 0.9488, 0.4164, 0.8056], ["Y", 0.6773, 0.0812, 0.6142], ["Y", 0.396, 0.3881, 0.7618], ["Y", 0.5332, 0.7073, 0.8896], ["O", 0.4792, 0.5021, 0.466], ["O", 0.1734, 0.5127, 0.5513], ["O", 0.3187, 0.7786, 0.6252], ["O", 0.2702, 0.707, 0.8041], ["O", 0.1792, 0.449, 0.8036], ["O", 0.2963, 0.0789, 0.8645], ["Y", 0.4649, 0.7461, 0.7704], ["Y", 0.6093, 0.6367, 0.5059], ["O", 0.0312, 0.9224, 0.8152], ["O", 0.3586, 0.3741, 0.6247], ["O", 0.5272, 0.9048, 0.8897], ["O", 0.3774, 0.8578, 0.438], ["O", 0.4925, 0.2439, 0.9455], ["Y", 0.8589, 0.3421, 0.6435], ["Y", 0.4201, 0.425, 0.9063], ["O", 0.9952, 0.1237, 0.7507], ["O", 0.3413, 0.115, 0.6899], ["O", 0.0583, 0.2634, 0.6559], ["O", 0.1147, 0.0076, 0.6828], ["Y", 0.9653, 0.8483, 0.8816], ["O", 0.6311, 0.6274, 0.9842], ["Y", 0.784, 0.6778, 0.7922], ["O", 0.5365, 0.0112, 0.468], ["Y", 0.6419, 0.3194, 0.8313], ["O", 0.44, 0.344, 0.5372], ["O", 0.8447, 0.0167, 0.8729], ["O", 0.1184, 0.1449, 0.5746], ["Y", 0.5386, 0.4386, 0.5853], ["O", 0.2926, 0.9647, 0.9565], ["O", 0.4338, 0.3681, 0.8372], ["Y", 0.1505, 0.3675, 0.6024], ["Y", 0.2818, 0.8927, 0.6866], ["O", 0.845, 0.1374, 0.6368], ["O", 0.6493, 0.7982, 0.5461], ["O", 0.0457, 0.2473, 0.8444], ["Y", 0.2449, 0.7568, 0.9406], ["O", 0.1248, 0.845, 0.5353], ["O", 0.6085, 0.0887, 0.5471], ["O", 0.1253, 0.1198, 0.9853], ["O", 0.6072, 0.1454, 0.8686], ["Y", 0.6281, 0.9572, 0.8335], ["Y", 0.5049, 0.7515, 0.6012], ["Y", 0.0277, 0.3451, 0.9042], ["O", 0.6162, 0.0915, 0.6842], ["Y", 0.4372, 0.0616, 0.9118], ["O", 0.8655, 0.3716, 0.4417], ["Y", 0.7083, 0.9573, 0.5084], ["Y", 0.7967, 0.5331, 0.8889], ["O", 0.4505, 0.7552, 0.9573], ["Y", 0.5184, 0.201, 0.5], ["O", 0.6313, 0.2875, 0.6196], ["O", 0.6015, 0.7445, 0.8229], ["O", 0.8158, 0.3272, 0.8815], ["O", 0.6854, 0.0555, 0.9656], ["O", 0.4695, 0.8761, 0.7165]]}, "definitions": "The barrier for holes is the channel's valence edge less the insulator's, and that for electrons is the insulator's conduction edge less the channel's. By our own rule, the glass's valence edge passes over one filled level for every 20 anions, which in oxides usually puts it 0.2 to 0.7 eV under the highest, and with nitrogen can put it further. Its conduction edge passes over up to as many empty levels that are spread over fewer than ten atoms.", "run_times": ["r²SCAN and HSE06 on the channel's crystal in our DFT code (8 atoms): 26 s on 16 vCPUs (Intel Xeon).", "melt, quench and vibrations of the glass with PET-MAD, 6 runs (100 atoms): 794 to 1,457 s each on 4 vCPUs (AMD EPYC, Intel Xeon).", "r²SCAN relaxation of the glass in our DFT code, 6 runs (100 atoms): 71 to 793 s each on 16 vCPUs (AMD EPYC, Intel Xeon).", "levels of the glass in our DFT code, once with HSE06 and twice with dielectric-dependent PBE0, 6 runs (100 atoms): 268 to 374 s each on 16 vCPUs (AMD EPYC, Intel Xeon).", "melt and quench of the insulator on the channel with PET-MAD, 10 runs (214 atoms): 526 to 1,783 s each on 16 vCPUs (AMD EPYC, Intel Xeon).", "r²SCAN relaxation of the stack in our DFT code, 10 runs (214 atoms): 92 to 303 s each on 16 vCPUs (AMD EPYC, Intel Xeon)."]}